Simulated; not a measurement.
{"film": "amorphous In–Ga–Zn oxide (In:Ga:Zn = 2:1:3)", "defect": "one added H", "method": "Plane-wave PAW DFT in VASP 6.6.1, with the potentials In_d, Ga_d_GW, Zn, O and H, at 450 eV, in a periodic amorphous cell of about 72 metal atoms, made self-consistent at the one k-point (¼, ¼, ¼). Each run begins with a rough one in PBEsol, which in a charged cell gives a BRMIX warning, as it starts from neutral atoms. Every run is a single point at a structure that r²SCAN relaxed in our DFT code, in a cell that a learned potential had quenched. A defect's structure is a minimum from a search about one site. It needn't be the lowest there, nor its charge the stable one. The cell has one defect for about 100 O, and a uniform background cancels any charge. Its O are matched to the perfect film's by the least movement, which also names any vacant site, and a distance from the defect is from the nearest of that site and its H. r²SCAN and LAK are meta-GGAs, and HSE06 is a screened hybrid. A quadrupole coupling, as NMR sees it, is C_Q = eQV_zz/h, where V_zz is the largest principal value in size of the electric field gradient at the nucleus, with the atoms at rest and no spin. η is that tensor's asymmetry, from 0 to 1, and near 1 the sign of C_Q means little. Q is 2.85783 for ²H, −25.58 for ¹⁷O, 772 for ¹¹⁵In, 107 for ⁷¹Ga and 122 for ⁶⁷Zn, in mb (Pyykkö, Mol. Phys. 116, 1328, 2018), the last good to 8%. The cores are frozen, so their polarisation is left out. The atoms described are any H, any hydroxyl's O, the nearest metal to any H on metal and, where electrons are trapped, the nearby metal or pair of metals whose spheres gain most s electrons in r²SCAN. Beside an H, those must also match the metals that hold the electrons in our DFT code. If that leaves no O or no metal, the most changed one is added, which is that within 4 Å whose 1s level the defect moves most, up or down. In, Ga and Zn count as bonded to O within 2.65, 2.35 and 2.5 Å, and to H within 2.45, 2.2 and 2.25, and H to O within 1.3.", "film's_making": "The film is modelled by 7 cubic, periodic and stoichiometric cells of 162 atoms, with no surface and no hydrogen of their own. A learned potential cooled each from a melt, at 10 K/ps from 1,900 to 700 K, at no pressure. 3 more of this film's cells were dropped for beginning to crystallise. r²SCAN relaxed the cells to zero pressure, though a cube keeps a shear stress of about 1 GPa, and aged them: it put a vacancy (neutral, and +2) or a proton at each O, or a hydride beside each metal atom, relaxed, undid that and relaxed again, and kept any form that was over 0.04 eV lower with no O–O or metal–metal bond. A wider search can still find lower ones. A sputtered or ALD film isn't made so, and its structure may differ.", "known_errors": "Against PySCF's r²SCAN with all electrons in 11 small molecules, the gradients at In, Ga and Zn were on average 10 to 12% too small with the usual potentials, and 2 to 4% with semicore ones, which free the next s and p shells. With either they were about 4% too small at O, and 3% too large at H. In four cells of amorphous InGaZnO₄, semicore potentials raised In's by 10%, Ga's by 9% and Zn's by 4%. No value here is corrected for that. In five defects' cells with the usual potentials, a cutoff of 600 eV or four k-points moved an element's in r²SCAN by under 1% on average. No larger cell was tried, and no second code has repeated a film.", "lab_check": "Against seven measured couplings of Zn, Ga and O in crystalline oxides and hydroxides, r²SCAN's median miss was 20%, which misses our bar of 15%, LAK's 20% and HSE06's 18%. r²SCAN's were 20 to 26% too small at three Ga, 43% at the one Zn, and up to 17% too large at three O. With semicore potentials, which we tried afterwards, its median miss was 18%. We found none at In or H, or in a film.", "series": "Quadrupole couplings: added H atoms in amorphous In–Ga–Zn oxide (In:Ga:Zn = 2:1:3)", "cell": {"name": "cell 7, site 161", "atoms_with_no_defect": "In24 Ga12 Zn36 O90", "side_Å": 12.76, "film's_density_g/cm³": 6.06}, "charge": "−1", "hydrogen_is": "H on metal", "atoms_within_4_Å_of_the_defect_or_described_below,_by_their_numbers_in_this_cell,_xyz_in_Å": "H 162: 0.00 0.00 0.00; Zn 44: -1.04 0.12 -1.26; Zn 60: -0.37 -1.08 1.20; O 100: 1.55 -0.62 1.78; O 75: -2.24 0.37 1.07; O 107: 0.03 -1.13 -2.37; O 121: 2.23 0.87 -1.16; O 94: -0.67 2.01 -1.67; Zn 63: -1.45 2.21 0.77; O 161: 0.64 2.49 1.03; Zn 57: 2.76 -0.40 0.22; O 146: -0.33 -2.81 0.40; Ga 25: 1.77 -0.46 -2.33; Zn 56: 1.17 1.24 2.47; In 11: 1.31 2.74 -1.02; O 104: -1.21 -1.26 2.99; O 91: 2.59 -1.87 -1.37; In 5: 0.74 -3.13 -1.36; O 112: -2.88 -0.52 -1.90; Zn 54: -3.73 -0.33 0.23; Ga 29: -2.23 0.40 3.08; O 120: -1.69 2.14 2.80", "about_this_form": ["This form came from a search for H on metal, which usually isn't the lowest at this charge: in r²SCAN a hydroxyl beside a metal–metal bond is often lower."], "nuclei": [{"nucleus": "²H of atom 162", "is": "an H on metal", "neighbours_(and_how_many_O_each_metal_has)": "Zn at 1.63 Å (3 O), Zn at 1.66 Å (4 O); nearest O at 2.44 and 2.51 Å", "C_Q_MHz": {"r²SCAN": 0.062, "LAK": 0.064, "HSE06": 0.064}, "η": {"r²SCAN": 0.49, "LAK": 0.49, "HSE06": 0.49}}, {"nucleus": "¹⁷O of atom 75", "is": "the most changed O within 4 Å", "neighbours_(and_how_many_O_each_metal_has)": "Zn at 1.86 Å (4 O), Ga at 2.01 Å (5 O), Zn at 2.02 Å (4 O), Zn at 2.36 Å (4 O)", "from_the_defect_Å": 2.51, "in_the_perfect_film": "Zn at 1.95 Å (5 O), Zn at 1.98 Å (4 O), Zn at 2.02 Å (4 O), Zn at 2.05 Å (5 O)", "moved_from_there_Å": 0.79, "in_the_perfect_film_in_r²SCAN": {"C_Q_MHz": 2.05, "η": 0.86}, "C_Q_MHz": {"r²SCAN": 3.76, "LAK": 3.59, "HSE06": 3.88}, "η": {"r²SCAN": 0.16, "LAK": 0.16, "HSE06": 0.16}}, {"nucleus": "⁶⁷Zn of atom 44", "is": "the nearest metal to an H on metal", "neighbours": "O at 1.97, 1.99 and 2.06 Å; H at 1.63 Å; nearest metal Zn at 2.81 Å", "from_the_defect_Å": 1.63, "in_the_perfect_film": "O at 1.92, 1.95, 1.98 and 2.06 Å; nearest metal Zn at 2.88 Å", "moved_from_there_Å": 0.19, "in_the_perfect_film_in_r²SCAN": {"C_Q_MHz": 24.2, "η": 0.45}, "C_Q_MHz": {"r²SCAN": 14.7, "LAK": 15.4, "HSE06": 15.5}, "η": {"r²SCAN": 0.06, "LAK": 0.12, "HSE06": 0.13}}], "other_atoms_within_4_Å": {"columns": "the atom (and its neighbours), its distance from the defect in Å, C_Q in MHz in the perfect film in r²SCAN, the same here in r²SCAN, LAK and HSE06, and η here in r²SCAN", "rows": ["Zn 60 (4 O and 1 H, was 4 O) 1.66 13.7 16.8 17.4 17.4 0.54", "O 100 (Zn4) 2.44 -2.52 -2.66 -2.57 -2.73 0.59", "O 107 (InGaZn2) 2.62 -1.40 1.93 1.94 2.01 0.65", "O 121 (InGaZn) 2.66 4.83 5.08 4.78 5.24 0.28", "O 94 (InZn2, was InZn3) 2.70 3.74 3.94 3.69 4.08 0.22", "Zn 63 (4 O, was 5 O) 2.75 -16.1 -19.0 -19.5 -19.9 0.30", "O 161 (In2Zn2) 2.77 -2.86 -2.88 -2.77 -2.95 0.08", "Zn 57 (4 O) 2.80 -25.5 23.8 24.3 24.3 0.84", "O 146 (In2Zn) 2.86 4.52 4.38 3.89 4.70 0.52", "Ga 25 (4 O) 2.96 17.2 18.4 18.5 19.3 0.53", "Zn 56 (4 O) 3.00 -17.6 -18.3 -18.7 -19.0 0.82", "In 11 (6 O) 3.21 170 151 149 156 0.35", "O 104 (InGaZn2) 3.46 -2.02 1.59 1.58 1.58 0.58", "O 91 (In2GaZn) 3.47 1.20 -1.31 -1.31 -1.36 0.90", "In 5 (6 O) 3.49 -192 -212 -209 -225 0.91", "O 112 (InGaZn2) 3.49 3.30 3.40 3.22 3.50 0.56", "Zn 54 (4 O, was 5 O) 3.76 -29.5 -32.9 -33.3 -34.6 0.71", "Ga 29 (5 O, was 4 O) 3.83 21.0 14.4 14.6 15.0 0.88", "O 120 (Ga2Zn) 3.91 5.49 -4.54 -4.27 -4.75 1.00"]}, "run_times": ["r²SCAN ground state, with core levels and field gradients, in VASP, 2 runs (162 to 163 atoms): 465 to 736 s each on 16 vCPUs (Intel Xeon).", "LAK ground state, with core levels and field gradients, in VASP (163 atoms): 867 s on 16 vCPUs (AMD EPYC).", "HSE06 ground state, with core levels and field gradients, in VASP (163 atoms): 2,168 s on 16 vCPUs (Intel Xeon)."]}